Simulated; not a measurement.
{"formula": "Al3TiN4", "space_group": "Pm-3m", "property": "surface energy and work function", "of": {"face": "(2 1 0)", "terminations": ["Al2N2, with AlTiN2 at 0.92 Å beneath it as cut", "AlTiN2, with Al2N2 at 0.92 Å beneath it as cut"]}, "method": {"name": "r²SCAN on a slab", "program": "dft", "known_error": "In our r²SCAN tests on four faces of Fe and Ni, work functions were 0.25 to 1.0 eV too low, and Fe's mean surface energy matched measurement; other magnets' are untested."}, "notes": ["The slab was started in the crystal's magnetic order, and no other was tried at the face.", "The surface stress is rough: in our test on one face of a metal, it went from 0.8 to 1.9 N/m with the mesh and the thickness.", "The cut breaks 26.5 Al–Ti (2.91 Å), 23.8 Al–N (2.05 Å) and 7.9 Ti–N (2.05 Å) bonds per nm², for the two new faces together.", "The slab's two sides differ, so its energy and stress are their means, and any pair of numbers is in the order of the terminations.", "The slab is bare and stoichiometric. A learned potential (PET-OMat) chose its cut and starting positions, from which r²SCAN relaxed it, with its middle held. A reconstruction may have been missed, and no other thickness was tried."], "caution": "The crystal's structure or ground state is in some doubt; see the notes after the results.", "structure": {"cell": {"a": 4.109}, "sites": [["Al", "3c", 0, 0.5, 0.5], ["Ti", "1a", 0, 0, 0], ["N", "1b", 0.5, 0.5, 0.5], ["N", "3d", 0.5, 0, 0]], "relaxed_in": "r²SCAN", "starting_structure": "an ordered model of a disordered alloy, made by putting other elements into a structure from the Materials Project or the Crystallography Open Database and relaxing it with the learned potential PET-OMat", "slab": {"atoms": 48, "thickness_A": 11.0, "surface_cell": {"a": 4.11, "b": 9.19, "gamma": 90.0}}}, "values": {"mean_surface_energy_J_per_m2": 2.21, "work_function_eV": [3.36, 2.67], "mean_tensile_surface_stress_averaged_over_directions_N_per_m": 2.1, "outer_atoms_move_out_from_slab_middle_A": [{"Al": -0.12, "N": {"least": -0.1, "greatest": 0.01}}, {"Al": -0.1, "Ti": 0.04, "N": 0.02}]}, "ground_state": {"method": "r²SCAN", "program": "dft", "energy_above_hull_meV_per_atom": 293, "magnetic_order": "ferromagnetic", "kind_of_order_is_decided_in_this_method": false}, "notes_on_the_results": {"notes": ["Another cut of this face gives 2.2 J/m², as the mean of its two sides.", "The remaining notes are on the crystal's structure and ground state.", "The magnetic order is undecided, since the lowest states are too close to rank with confidence. DFT often gives a metal weak moments that the real one lacks, so this one's may not be real."]}, "run_times": {"this_property": ["The learned potential PET-OMat, first guess at the structure, which DFT may not use (8 atoms): 7 s on 4 vCPUs (Intel Xeon).", "The learned potential PET-OMat, screening and relaxations of candidate slabs, 3 runs (at most 96 atoms): from 29 s (1 face) to 94 s (7 faces) on 16 vCPUs, summing to 2.6 min.", "r²SCAN relaxation in a fixed cell, 4 runs (spin-polarised, cell with vacuum): from 18 s (24 atoms, 81 k-points, 5 steps) to 2.3 min (48 atoms, 36 k-points, 8 steps) on 16 vCPUs (AMD EPYC), summing to 5.7 min.", "r²SCAN single point, 4 runs (spin-polarised, cell with vacuum): from 20 s (24 atoms, 196 k-points) to 2.5 min (48 atoms, 84 k-points) on 16 vCPUs (AMD EPYC), summing to 6.1 min.", "r²SCAN single point, 6 runs (8 atoms, spin-polarised): from 16 s (3,136 k-points) to 48 s (3,220 k-points) on 4 vCPUs (AMD EPYC), summing to 3.5 min.", "Together these used 4.1 vCPU-hours.", "These runs were for 4 cuts of its faces together."]}}